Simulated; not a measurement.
{"formula": "CsGdSeS", "space_group": "P6_3mc", "property": "refractive index and optical absorption", "method": {"name": "r²SCAN+rVV10 by independent particles, moved to HSE06's gap, without excitons, local fields, phonons or spin–orbit coupling", "program": "dft", "known_error": "We have no test on magnets, and in our tests on 54 other crystals with direct gaps over 1.2 eV, it missed the refractive index measured below the gap by 3% on average."}, "notes": ["In a magnet one shift for all transitions is crude, and those within an ion's own shell, which colour many such crystals, are missing. r²SCAN+rVV10 misplaces the f levels of Gd, so the transitions from or to them are unreliable.", "The onsets share the error of HSE06's gap. In our tests on 150 semiconductors to which it gave 1 to 4 eV, HSE06 missed the measured gap by 0.3 eV on average, and was up to about 1 eV too narrow in ionic ones.", "The remaining notes are on the crystal's structure and ground state.", "The gap in r²SCAN+rVV10 is typically 20 to 30% too narrow, by our tests.", "r²SCAN+rVV10 can choose the wrong magnetic order, or give one to a crystal that really has none."], "caution": "Some of these results are doubtful; see the notes after them.", "structure": {"cell": {"a": 4.176, "c": 16.322}, "sites": [["Cs", "2b", "1/3", "2/3", 0], ["Gd", "2a", 0, 0, 0.2427], ["Se", "2b", "1/3", "2/3", 0.3415], ["S", "2b", "1/3", "2/3", 0.6548]], "relaxed_in": "r²SCAN+rVV10", "starting_structure": "a calculated one from the Open Quantum Materials Database"}, "values": {"refractive_index_at_long_wavelengths": 2.26, "electronic_permittivity": 5.09, "refractive_index_at_589_nm": 2.39, "refractive_index_at_589_nm_by_polarisation": {"across c": 2.42, "along c": 2.33}, "birefringence_at_long_wavelengths": 0.071, "birefringence_at_589_nm": 0.102, "abbe_number": 11, "onset_of_direct_absorption_at_1_per_μm_eV": 3.29, "onset_above_band_gap_eV": 0.49, "onset_of_direct_absorption_at_10_per_μm_eV": 3.47, "direct_absorption_at_589_nm_per_μm": 0, "efficiency_of_an_ideal_solar_cell_0.5_μm_thick_by_direct_absorption_percent": 3.2}, "ground_state": {"method": "r²SCAN+rVV10", "program": "dft", "energy_above_hull_meV_per_atom": 4, "magnetic_order": "antiferromagnetic"}, "notes_on_the_results": {"notes": ["Every transition is moved up by 0.50 eV, which makes the least direct gap 2.80 eV, as in HSE06. That is also its band gap.", "The transition across r²SCAN+rVV10's least direct gap is weak: its Kane energy 2|p|²/m is 0.16 eV, as a mean over polarisations (0.24 across c and 0.01 along c). That is summed over the 4 transitions within about 0.03 eV of the lowest. The first transition at that point whose mean Kane energy is 1 eV or more lies 0.54 eV higher.", "Direct absorption that is under 1 per μm, but can still matter in a thick piece, begins at the least direct gap of 2.80 eV.", "Some polarisation reaches 1 per μm at 3.05 eV, and at 3.41 eV all of them do, a spread of 0.36 eV. By axis, it is first reached at 3.22 eV across c and 3.41 eV along c.", "Up to 10 eV, the mean ε₂, smoothed by 0.1 eV, has peaks of 5.4 at 4.3 eV, 8.1 at 6.6 eV and 7.9 at 7.5 eV.", "Sunlight (AM1.5G) offers 3.1 mA/cm² above the band gap of 2.80 eV, of which a film 500 nm thick on a mirror, with no reflection at its front, absorbs 1.4. With only the radiative loss of a perfect absorber with that gap, a film's efficiency would be 3.2%.", "The order of its spins splits polarisations that the given structure makes alike, so the spread of the onsets is unsure, and the birefringence may owe something to that order."]}, "run_times": {"this_property": ["HSE06 single point with band energies (16 atoms, 18 k-points, bands at 6 k-points, spin-polarised): 90 s on 16 vCPUs (AMD EPYC).", "r²SCAN+rVV10 single point with independent-particle optics (16 atoms, 150 k-points, 232 bands, k·p interpolation between the k-points, spin-polarised): 3.1 min on 16 vCPUs (AMD EPYC).", "r²SCAN+rVV10 single point with independent-particle optics (16 atoms, 150 k-points, 1 k-point for the optics, 79 empty bands, spin-polarised): 82 s on 16 vCPUs (AMD EPYC).", "Together these used 96 vCPU-minutes."]}}